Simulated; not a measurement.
{"formula": "LiFePO4", "space_group": "Pnma", "property": "the gap and the moments in a hybrid functional", "method": {"name": "a hybrid functional, starting from the crystal as relaxed in r²SCAN+U (U = 2.5 eV on Fe)", "program": "dft", "settings": {"hybrid": "B3LYP"}, "run_in": "B3LYP", "as_run": ["The DFT code calculated the crystal as relaxed in r²SCAN+U, with no atom moved and in its magnetic order, in B3LYP, which has 20% exact exchange at every range, with parameters fitted to molecules."], "in_general": "Bands and any moments are made self-consistent in the hybrid from the ground state's magnetic order, with atoms held and without spin–orbit coupling. The less a crystal screens, the more exact exchange it needs. In our tests against 125 nonmagnetic solids' measured gaps, HSE06 was mostly nearer where PBE0 gave under 5 eV, which averaged 0.5 too wide. PBE0 was nearer above. Beyond 6.5 eV both fell short. The DFT code gives the levels and the moments, and our own scripts find the band edges among them."}, "notes": ["The DFT code calculated the crystal as relaxed in r²SCAN+U, with no atom moved and in its magnetic order, in B3LYP, which has 20% exact exchange at every range, with parameters fitted to molecules."], "structure": {"cell": {"a": 10.317, "b": 6.009, "c": 4.688}, "sites": [["Li", "4a", 0, 0, 0], ["Fe", "4c", 0.2186, 0.25, 0.4716], ["P", "4c", 0.4063, 0.25, 0.9169], ["O", "4c", 0.044, 0.25, 0.7102], ["O", "4c", 0.4051, 0.25, 0.2419], ["O", "8d", 0.1651, 0.5462, 0.2843]], "relaxed_in": "r²SCAN+U (U = 2.5 eV on Fe)", "starting_structure": "a measured one from the Crystallography Open Database"}, "values": {"band_gap_by_B3LYP_in_eV": 4.06}, "notes_on_the_results": {"notes": ["Band gap (B3LYP): 4.06 eV, indirect, from the zone-boundary point k = (0, 0.5, 0.5) to Γ. The least direct gap is 4.10 eV, at Γ. r²SCAN+U's own gap is 3.43 eV, and its least direct gap is 3.46 eV. Here k is in the reciprocal axes of the conventional cell.", "Moments in B3LYP: Fe 3.43 (3.46 before) μB, with a net moment of 0.00 μB per formula unit."]}, "run_times": {"this_calculation": ["B3LYP single point with band energies (28 atoms, 16 k-points, bands at 4 k-points, spin-polarised): 4.4 min on 16 vCPUs (AMD EPYC)."]}}